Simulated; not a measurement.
{"formula": "Y4AgIn", "space_group": "P4/mmm", "property": "a calculation that gave no result", "of": {"calculation": "magnetocrystalline anisotropy", "settings": {"functional": "r2SCAN", "self-consistent": false}}, "method": {"name": "magnetocrystalline anisotropy, for the crystal as relaxed in r²SCAN", "program": "dft"}, "notes": ["The remaining notes are on the crystal's structure and ground state.", "r²SCAN can give a metal moments that are too large, or that the real one lacks, and can choose the wrong order."], "caution": "The crystal's structure or ground state is in some doubt; see the notes after the results.", "structure": {"cell": {"a": 3.669, "c": 12.511}, "sites": [["Y", "2g", 0, 0, 0.3429], ["Y", "2h", 0.5, 0.5, 0.1435], ["Ag", "1a", 0, 0, 0], ["In", "1d", 0.5, 0.5, 0.5]], "relaxed_in": "r²SCAN", "starting_structure": "a calculated one from the Alexandria database"}, "ground_state": {"method": "r²SCAN", "program": "dft", "energy_above_hull_meV_per_atom": 49, "magnetic_order": "ferromagnetic", "kind_of_order_is_decided_in_this_method": false}, "notes_on_the_results": {"notes": ["The anisotropy is not settled, since the spins' response to spin–orbit coupling could not be solved.", "The remaining notes are on the crystal's structure and ground state.", "The magnetic order is undecided, since the lowest states are too close to rank with confidence."]}, "run_times": {"this_calculation": ["r²SCAN single point with force-theorem magnetic anisotropy, stopped by an error (6 atoms, 200 k-points, spin-polarised): 12 s on 16 vCPUs (AMD EPYC)."]}}